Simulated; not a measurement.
{"fragment": "CH3C(C)C", "formula": "C4H3", "face": "Ru(0001)", "about": "Part of a network of reactions for the thermal atomic layer deposition of Ru on itself. The slab was cut from the crystal at rev-vdW-DF2's lattice (a = 2.711, c = 4.276 Å), and is 6.4 Å thick, with its lowest 50% of atoms held. In rev-vdW-DF2's tests of this slab with Cl, CO and an adatom, a finer k-mesh than the energies' moved an energy of adsorption by up to 0.01 eV (0.5%), a wider cell (where the site was the same) by 0.01 eV (0.6%), and more held layers by 0.07 eV (3.3%), where the percentages are of those energies' mean size.", "method": "Plane-wave PAW DFT. rev-vdW-DF2 made the structures and vibrations, from starts that learned potentials proposed, and r²SCAN+rVV10, optB88-vdW and RPBE are single points on those structures. optB88-vdW is close kin to rev-vdW-DF2, so their agreement shows little, and RPBE has no dispersion, so it binds large fragments too weakly. A star marks what is adsorbed. Each fragment is alone in its cell on a clean face, where a film that grows is crowded and rough. Energies are electronic, with no zero-point energy unless they say so. The slab is Ru64, with its lowest 32 atoms held, in a cell of 1.02 nm² by 25 Å, with a dipole correction. Its k-mesh is 2×2 shifted for structures and 3×3 shifted for energies, which are extrapolated from a Gaussian smearing of 0.2 eV. Each energy had a search for lower electronic states. rev-vdW-DF2's also tested for a magnet, and the other methods have spin only where it found one. Free molecules and solids were relaxed in rev-vdW-DF2 too, in cells and meshes of their own, and each method has one cutoff for them and the slab. Atoms count as bonded within 1.22 times the sum of their covalent radii plus 0.1 Å, and hollows of different stacking aren't told apart. Wavenumbers are with the slab held still, so by the reduced mass the stretch of a bond to one of its atoms is too low, by up to about half where that atom is much the lighter.", "search": "The learned potential PET-MAD relaxed 56 starts, which were made by docking it at random sites. It then tried 32 changes to the lowest. Another learned potential relaxed 96 more starts. DFT relaxed 2 of the proposed structures.", "known_errors": ["Against 9 binding energies of H, O and small molecules on Ru, Rh and Ir, derived from measurements, the mean absolute error was 0.33 eV (29% of the mean size) in rev-vdW-DF2, 0.49 (43%) in r²SCAN+rVV10, 0.33 (29%) in optB88-vdW and 0.29 (25%) in RPBE. In rev-vdW-DF2, all of them were too strong. RPBE's error is mostly that of NH₃ and two alkanes, which it binds too weakly or not at all. In rev-vdW-DF2, 7 differences between them of over 0.2 eV (0.61 on average) were 25% off, and 100% had the right sign. So rev-vdW-DF2 missed our pass mark (0.2 eV and 25%, with differences under 50% off and 85% right in sign). Trends between faces are barely tested. No measured case had a halogen, a precursor or a large ligand, or was on Mo or a compound.", "A random 75 early fragments were searched again, about three times as hard and from another seed. In rev-vdW-DF2 that found a state over 0.1 eV lower (3% of a mean formation energy) in 6 of them, by at most 0.8 eV. The larger ones among them had had about 50 to 65 starts on PET-MAD, where later ones have 112."], "first_starts_that_became_something_else_on_PET-MAD": {"cyclo[C(CH3)CC]*": 4, "CH3CCC*": 2}, "formation_energy_eV": {"reaction": "4 CH4(g) → CH3C(C)C* + 6.5 H2(g)", "rev-vdW-DF2": 3.59, "r²SCAN+rVV10": 3.98, "optB88-vdW": 3.73, "RPBE": 4.91, "range": "1.32 eV, 33% of their mean size (0.39 eV without RPBE)", "signs": "agree"}, "in_rev-vdW-DF2": {"bonded": "C to 3 Ru (×2); C to 1 Ru", "bonds_to_the_slab_Å": {"C1–Ru(s)": [2.0, 2.07, 2.09], "C2–Ru(s)": [2.15], "C3–Ru(s)": [2.0, 2.07, 2.09]}, "own_bonds_Å": {"C1–C2": 1.47, "C2–C3": 1.47, "C2–C4": 1.5, "C4–H5": 1.1, "C4–H6": 1.1, "C4–H7": 1.1}, "bader_charge_e": -0.93, "bader_charges_e": {"C1": -0.5, "C2": -0.05, "C3": -0.5, "C4": 0.04, "H5": 0.02, "H6": 0.02, "H7": 0.03}, "work_function_eV": {"clean": 5.3, "with_it": 4.96}, "d_band_centre_of_the_bonded_atoms_when_clean_eV": -1.46, "largest_move_of_a_slab_atom_Å": 0.14, "wavenumbers_cm-1": "115 162 179 323 327 416 456 531 594 605 832 924 998 1114 1240 1345 1414 1421 2929 2991 3017", "structure_Å": "C1 0.00 0.00 1.31; C2 0.24 1.27 2.01; C3 1.21 2.11 1.31; C4 -0.55 1.72 3.21; H5 -1.54 1.24 3.23; H6 -0.67 2.81 3.20; H7 -0.01 1.44 4.13; Ru(s) -1.50 -0.87 0.14; Ru(s) 1.29 -0.90 0.08; Ru(s) -0.20 1.52 -0.08; Ru(s) 1.22 3.84 0.14; Ru(s) 2.64 1.44 0.08"}, "run_times": ["a search for a fragment's poses with the learned potential PET-MAD (71 atoms): 161 s on 16 vCPUs (AMD EPYC).", "relaxations with a learned potential, and not DFT (71 atoms): 15 s on one shared H100.", "rev-vdW-DF2 relaxation of a slab, 3 runs (64 to 71 atoms): 29 to 105 s each on 16 vCPUs (AMD EPYC).", "rev-vdW-DF2 single point on a slab, with a search for lower electronic states, 3 runs (64 to 71 atoms): 18 to 319 s each on 16 vCPUs (AMD EPYC).", "r²SCAN+rVV10 single point on a slab, with a search for lower electronic states, 2 runs (64 to 71 atoms): 115 to 140 s each on 16 vCPUs (AMD EPYC).", "optB88-vdW single point on a slab, with a search for lower electronic states, 2 runs (64 to 71 atoms): 35 to 45 s each on 16 vCPUs (AMD EPYC).", "RPBE single point on a slab, with a search for lower electronic states, 2 runs (64 to 71 atoms): 31 to 52 s each on 16 vCPUs (AMD EPYC).", "rev-vdW-DF2 force constants of an adsorbate by finite differences in the DFT code, 2 runs (71 atoms): 235 to 300 s each on 16 vCPUs (AMD EPYC)."]}